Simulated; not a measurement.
{"formula": "Na5Hf2F13", "space_group": "C2/m", "property": "point defect", "of": {"defect": "O on F's site", "site": ["F", "2d", 0, 0.5, 0.5]}, "method": {"name": "r²SCAN supercell at one k-point, searched from several starting structures in PBEsol, relaxed in VASP, given its energies by single points in our DFT code, corrected for its size, and set against HSE06's band edges", "program": "VASP 6.6.1 for the supercells' structures, with our DFT code for their energies, our DFT code for the band edges and the permittivity, and pydefect 0.10.1 for the correction", "known_error": "Twenty-four acceptors' levels were 0.26 eV from measured ones on average, and mostly too deep; formation energies were 0.5 eV off for Schottky and Frenkel pairs, nearly all in halides, and a like calculation of neutral oxygen vacancies was 0.8 eV off. All those tests but the oxygen vacancies' had VASP's energies for the supercells, and not our DFT code's. The cells weren't relaxed again in our DFT code, which would usually change the energies only slightly. A capture's relaxation and emission peak are more sensitive to that."}, "notes": ["The remaining notes are on the crystal's structure and ground state.", "The gap of a halide in r²SCAN is typically 25 to 35% too narrow, by our tests."], "caution": "Some of these results are doubtful; see the notes after them.", "values": {"host_band_gap_eV": 9.02, "stable_charges": [1, 0, -1], "transition_levels": [{"charges": "+1/0", "above_valence_band_eV": 1.81, "below_conduction_band_eV": 7.21}, {"charges": "0/-1", "above_valence_band_eV": 3.85, "below_conduction_band_eV": 5.18}], "formation_energy_with_fermi_level_at_valence_band_top_eV": {"+1": null, "0": 1.82, "-1": 5.66}, "formation_energy_with_fermi_level_in_mid_gap_eV": 1.15, "growth_for_these_energies": {"favours_the_defect": "most", "chemical_potentials_from_elements_at_0_K_eV": {"O": -1.1, "F": -3.02}, "in_equilibrium_with": ["O₂ gas at 1000 K and 1 bar", "solid NaF from the Materials Project", "solid HfO₂ from the Materials Project"]}, "unpaired_electrons": {"+1": null, "0": 1, "-1": 0}, "capture_of_a_carrier": {"charge_before": 0, "captures": "electron", "zero_phonon_line_eV": 5.18, "relaxation_energy_eV": 2.3, "mean_phonon_energy_meV": 39, "huang_rhys_factor": null, "classical_barrier_to_nonradiative_capture_eV": null, "emission_peak_if_radiative_eV": 2.88, "emission_width_at_300_K_eV": 0.88}}, "structure": {"cell": {"a": 11.526, "b": 5.476, "c": 8.376, "beta": 97.25}, "sites": [["Na", "2a", 0, 0, 0], ["Na", "4i", 0.164, 0, 0.4278], ["Na", "4i", 0.2777, 0, 0.8456], ["Hf", "4i", 0.4268, 0, 0.2558], ["F", "2d", 0, 0.5, 0.5], ["F", "8j", 0.0619, 0.2618, 0.2498], ["F", "8j", 0.1337, 0.2741, 0.9303], ["F", "8j", 0.1814, 0.2624, 0.6429]], "relaxed_in": "r²SCAN", "starting_structure": "a measured one from the Crystallography Open Database"}, "ground_state": {"method": "r²SCAN", "program": "our DFT code", "energy_above_hull_meV_per_atom": 0, "magnetic_order": "none"}, "notes_on_the_results": {"notes": ["Charges from +3 to −1 were calculated, in a supercell of 60 atoms whose images lie 9.9 Å apart. There, at one mean-value k-point, away from Γ, VASP relaxed 18 defect structures with PBEsol, and then, with r²SCAN, the best at each charge that the defect held. A relaxation stops, often at its first step in the second functional, once it is predicted to gain under 4 meV more in the first or 8 meV in the second, and that gain is counted. One that runs out of steps may have up to 50 meV left. The size correction (after Kumagai and Oba) uses a static permittivity of 5.8 to 6.8 by axis. Of three sites it is on the one that is lowest at a charge of −1, by 0.56 and 0.66 eV in PBEsol. Its other charges were started only there, and on another site its levels may differ. Of the four sites that F has, only three were calculated.", "Aligned by the mean electrostatic potential, HSE06's valence-band top lies 1.06 eV below r²SCAN's, and its conduction-band bottom 0.36 eV above r²SCAN's, whose gap is 7.60 eV with the supercell's settings. These values leave out spin–orbit coupling, which hardly changes the ground state's gap. Unless it is said below, a deep level stays put while those edges move, so its depth changes by that edge's shift.", "The formation energies and levels are from single points in our DFT code with r²SCAN, at the same k-point, on the structures that VASP relaxed: the perfect cell's and the defect's at charges of +2, +1, 0 and −1. The elements' energies are our DFT code's too, as the chemical potentials are. The structures, the spins, the orbitals that decide which states count and the relaxation that follows a capture are VASP's. So are r²SCAN's own gap and band edges above, and the energy by which the perfect crystal traps a carrier, which therefore compares only roughly with the energies here.", "At a charge of −1, it has 2 Hf at 1.95 Å, where F had 2 Hf at 2.11 Å. At a charge of 0, with one unpaired electron and 82% of the atoms' spin on one O, it has 2 Hf at 2.13 Å and 4 F at 2.53 to 2.56 Å, where F had 2 Hf at 2.11 Å and 4 F at 2.63 Å. At a charge of +1, with two unpaired electrons and 74% of the atoms' spin on one O, it has 2 Hf at 2.26 Å and 8 F at 2.31 to 2.68 Å, where F had 2 Hf at 2.11 Å and 4 F at 2.62 Å.", "At a charge of 0 the defect can capture an electron from the conduction-band bottom, which frees 5.18 eV. The atoms then move, by 4.2 amu^½ Å in mass-weighted distance, and give 2.30 eV to phonons, so the emission peaks at 2.88 eV. Of that relaxation, 0.72 eV is the correction for the cell's size, mostly for the ions' polarisation beyond it. The motion and its forces are only those within the cell. By the forces that set off that motion, the phonons' mean energy is 39 meV. That makes the band 0.70 eV wide at half its height in the cold, and 0.88 eV at 300 K. The classical barrier to capture and the Huang–Rhys factor are too sensitive to the small forces that were left on the initial structure to be given. Any error in HSE06's gap passes into these energies. Stiff modes rule the phonons' mean energy, so a Huang–Rhys factor made from it would be a lower bound. The electron is taken from its band's edge, though by this method it first traps itself in this crystal, by 1.27 eV, which would lower the zero-phonon line by as much. In our tests in GaN, this method's emission peaks were 0.15 to 0.9 eV too low.", "These numbers aren't settled, and are only for information. With the Fermi level at the valence-band top, the formation energy came out at 0.88 eV at a charge of +2.", "F₂ and O₂ are taken as no richer than at 1000 K and 1 bar, and all else is at 0 K. With the Fermi level less than 3.36 eV below the conduction-band bottom its energy is below zero, so it would form until it had pushed the Fermi level back.", "By this method, the last hole at a charge of +1 is bound hardly more deeply, if at all, than one that traps itself in the perfect crystal, which gains 1.98 eV with its self-interaction avoided. So it may belong or pass to the host, and that charge may not be stable. Each charge's spin was chosen at a k-point that splits degenerate levels, and in PBEsol unless another came close there, so a higher one may be the true one. Only the nearest neighbours are listed, so longer bonds may be left out. HSE06 often makes so wide a gap too narrow, by a few tenths of an eV or, in the widest, by over 2 eV, so levels may lie further from one edge or both than is given, and one just inside the true gap may be missed. The edges' error also passes into the formation energies of charged states, and of those with a shallow or localised carrier.", "With two or more holes, this defect may have a lower structure than the search found, since the atoms around it can then bond or move in more ways than were tried. So the values that this is likeliest to change aren't given, and the others are for the structures that were found."]}, "run_times": {"this_property": ["Our DFT code, r²SCAN single point (20 atoms, 36 k-points): 10 s on 4 vCPUs (Intel Xeon).", "Our DFT code, HSE06 single point with band energies (20 atoms, 30 k-points, bands at 2 k-points): 86 s on 16 vCPUs (Intel Xeon).", "Our DFT code, r²SCAN single point with band energies (20 atoms, 72 k-points, bands at 4 k-points): 13 s on 4 vCPUs (Intel Xeon).", "Our DFT code, r²SCAN DFPT Γ-point phonons, permittivity and Born charges with their ground state (20 atoms, 36 k-points, further k-points of its own for the field's response): 45 s on 16 vCPUs (Intel Xeon).", "pydefect, finite-size charge corrections, 21 runs: 1 to 3 s each on 4 vCPUs (AMD EPYC), summing to 41 s.", "Our DFT code, r²SCAN single point, 5 runs (60 atoms, 1 k-point): from 11 s to 48 s (spin-polarised, charged cell) on 4 vCPUs (Intel Xeon), summing to 2.4 min.", "Its runs, timed or not, include those on the perfect crystal, and any on an element, but not those behind its hull of competing phases."]}}